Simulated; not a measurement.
{"formula": "MgTiSiO5", "space_group": "P1", "property": "orbital make-up of the electronic states", "method": {"name": "r²SCAN, with Löwdin's projections of the states", "program": "our DFT code", "known_error": "In our tests on 61 crystals, our DFT code and VASP agreed within 0.05 eV on a centre and 1 point on a share nine times in ten, but another choice of orbitals often changes a share by 10 to 60% of itself, and typically moves a centre by 0.1 eV, or by 0.3 for an early metal's d and 0.7 for a metal's p."}, "notes": ["Our DFT code projects the states on free atoms' orbitals, made orthogonal by Löwdin's method, and our own script averages over energy, so counts and shares are approximate.", "A shell's centre is the mean energy of the middle 80% of its filled states, over all its element's atoms, and its marks are the means around their 10% and 90% points. Its count includes its share of the bonds, so a formally empty shell has one too.", "What a shell has below the lowest energy that is counted, as in the 2s bands of N, O and F, is left out, so its count can be short.", "Energies are from the valence-band top, and states are counted down to −12 eV. A shell may have gaps between its marks, so its centre is a mean and needn't be a level. Weight in a distant band can pull a mark far out, and the centre too.", "The shares of the highest filled and the lowest empty state are means over any states that are degenerate with them. Those within 0.3 eV can differ, since a flatter band nearby can outweigh that state.", "The rest of the states lies in shells that aren't named, such as most elements' outer s, or in no orbital, as between the atoms. Most metals' empty p shells aren't projected on, so their neighbours' counts and shares take in part of that weight.", "The remaining notes are on the crystal's structure and ground state.", "In a wide-gap oxide of Ti, V, Nb, Ta, Mo or W, the gap in r²SCAN is typically 0 to 15% below the measured edge of absorption, by our tests."], "structure": {"cell": {"a": 5.16, "b": 5.388, "c": 6.988, "alpha": 105.23, "beta": 101.95, "gamma": 107.97}, "sites": [["Mg", "1a", 0, 0, 0], ["Mg", "1a", 0.3182, 0.5841, 0.4117], ["Ti", "1a", 0.6572, 0.2934, 0.2123], ["Ti", "1a", 0.6632, 0.2889, 0.7128], ["Si", "1a", 0.3476, 0.615, 0.9472], ["Si", "1a", 0.972, 0.9682, 0.4614], ["O", "1a", 0.0605, 0.4969, 0.7493], ["O", "1a", 0.2602, 0.0851, 0.6576], ["O", "1a", 0.3502, 0.4279, 0.102], ["O", "1a", 0.3545, 0.9152, 0.0861], ["O", "1a", 0.5616, 0.3636, 0.4515], ["O", "1a", 0.6319, 0.6474, 0.8722], ["O", "1a", 0.6882, 0.9348, 0.5368], ["O", "1a", 0.7587, 0.219, 0.9557], ["O", "1a", 0.9648, 0.6685, 0.3206], ["O", "1a", 0.9688, 0.1569, 0.3077]], "relaxed_in": "r²SCAN", "starting_structure": "a calculated one from the Alexandria database"}, "values": {"filled_shells": {"Ti 3d": {"electrons_per_atom": 1.9, "centre_eV": -3.21, "lower_mark_eV": -5.2, "upper_mark_eV": -1.0}, "Si 3p": {"electrons_per_atom": 0.9, "centre_eV": -4.27, "lower_mark_eV": -5.1, "upper_mark_eV": -2.1}, "O 2p": {"electrons_per_atom": 5.1, "centre_eV": -2.51, "lower_mark_eV": -5.1, "upper_mark_eV": -0.5}}, "shares_within_0.3_eV_of_the_valence_band_top_percent": {"O 2p": 95, "Ti 3d": 3, "the rest": 2}, "shares_within_0.3_eV_of_the_conduction_band_bottom_percent": {"Ti 3d": 87, "O 2p": 9, "Si 3p": 1, "the rest": 3}, "shares_of_the_highest_filled_state_percent": {"O 2p": 98, "the rest": 1}, "shares_of_the_lowest_empty_state_percent": {"Ti 3d": 88, "O 2p": 6, "Si 3p": 1, "the rest": 4}}, "ground_state": {"method": "r²SCAN", "program": "our DFT code", "energy_above_hull_meV_per_atom": 57, "magnetic_order": "none"}, "run_times": {"this_property": ["Our DFT code, r²SCAN single point with density of states (16 atoms, 144 k-points, 1,296-point k-mesh for the density of states): 68 s on 16 vCPUs (AMD EPYC)."]}}